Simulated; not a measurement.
{"formula": "SrHfF6", "space_group": "Cmme", "property": "large polarons", "method": {"name": "r²SCAN, by Fröhlich's model and Feynman's solution of it, from the band masses, the Born charges and the vibrations at Γ", "program": "dft", "known_error": "In our tests on six simple semiconductors and halides, the electrons' coupling lay within 20% of the value that follows from measurements in five (listed by Devreese, arXiv:cond-mat/0004497) and was half of it in CuCl (whose measured phonon we took from memory), and holes, edges of d or f bands and compounds of Pb, Bi or Po weren't tested."}, "notes": ["Spin–orbit coupling is left out. Where an edge is made of the levels of Hf, other than s levels, it can change that carrier's mass severalfold, and the other values change with the mass.", "Masses are in electron masses, at the polar phonons' energy from each band edge, and α is the Fröhlich coupling. The model leaves out short-range forces, which can trap a carrier whatever its α.", "Here k is in the reciprocal vectors of the cell that is given.", "The remaining notes are on the crystal's structure and ground state.", "The gap of a halide in r²SCAN is typically 25 to 35% too narrow, by our tests."], "caution": "Some of these results are doubtful; see the notes after them.", "values": {"electron_frohlich_coupling": null, "electron_polaron_binding_meV": null, "electron_polaron_mass_m_e": null, "hole_frohlich_coupling": null, "hole_polaron_binding_meV": null, "hole_polaron_mass_m_e": null, "mean_longitudinal_polar_phonon_meV": null}, "structure": {"cell": {"a": 7.502, "b": 10.926, "c": 5.321}, "sites": [["Sr", "4g", 0, 0.25, 0.4527], ["Hf", "4a", 0.25, 0, 0], ["F", "8m", 0, 0.0756, 0.1535], ["F", "16o", 0.189, 0.1279, 0.7395]], "relaxed_in": "r²SCAN", "starting_structure": "a calculated one from the Open Quantum Materials Database"}, "ground_state": {"method": "r²SCAN", "program": "dft", "energy_above_hull_meV_per_atom": 0, "magnetic_order": "none"}, "notes_on_the_results": {"notes": ["A vibration at Γ is too near zero to tell whether the crystal would distort. It lies at 18i cm⁻¹, and its kinetic energy is 100% F.", "ε∞ is 2.35. What follows is for the undistorted crystal, and leaves out any vibration that stays imaginary with the long wave's own field. By the others, 1/ε∞ − 1/ε₀, as a mean over directions, is 0.323. The longitudinal polar modes that screen most lie between 26 and 71 meV. Of all this, only ε∞ counts as a value.", "Electrons, at the zone-boundary point k = (0, 1, 0): the conductivity mass is 8.1, and α uses ⟨√m⟩² = 8.9. Summed over the polar modes, α is 17.02, and with a mean phonon of 46 meV the length √(ħ/2mω) is 3.0 Å. The polaron is bound by 1540 meV, and its mass is 16000. By direction and band, the masses run from about 6.1 to 25 or more, so one mass stands for them only roughly. The polaron's binding and mass are unsure, since so strongly coupled a carrier may well trap itself and hop, which a large polaron's model doesn't describe. None of these numbers for the electrons counts as a value, since the crystal may distort.", "Holes, at the zone-boundary point k = (0, 1, 0): the conductivity mass is 3.4, and α uses ⟨√m⟩² = 3.7. Summed over the polar modes, α is 10.92, and with a mean phonon of 46 meV the length √(ħ/2mω) is 4.7 Å. The polaron is bound by 713 meV, and its mass is 900. By direction and band, the masses run from about 2.3 to 7.4 or more, so one mass stands for them only roughly. The polaron's binding and mass are unsure, since so strongly coupled a carrier may well trap itself and hop, which a large polaron's model doesn't describe. None of these numbers for the holes counts as a value, since the crystal may distort."]}, "run_times": {"this_property": ["r²SCAN DFPT Γ-point phonons, permittivity and Born charges with their ground state (16 atoms, 54 k-points, further k-points of its own for the field's response): 23 s on 16 vCPUs (AMD EPYC).", "r²SCAN single point with band energies (16 atoms, 54 k-points, bands at 56 k-points): 37 s on 4 vCPUs (Intel Xeon).", "Together these used 8.6 vCPU-minutes."]}}